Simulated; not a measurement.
{"title": "A matched pair for the selective deposition of Mo: MoCl₅, with SiMe₂(nBu)(NMe₂) as the inhibitor, on Mo(110) and on Si₃N₄", "precursor": "MoCl₅ [molybdenum pentachloride]", "inhibitor": "SiMe₂(nBu)(NMe₂) [butyl(dimethylamino)dimethylsilane]", "co-reactant": "H₂ [hydrogen]", "series": ["Selective deposition: MoCl₅ [molybdenum pentachloride], after each inhibitor, on two surfaces. The first is bare Mo(110), and the second is amorphous Si₃N₄ with 4.3 NH₂ and 4.3 NH per nm²"], "method": "Plane-wave PAW DFT, on periodic slabs. Learned potentials quenched any glass and proposed the poses and paths, and r²SCAN+rVV10 refined the lowest, so it gives the structures, bond lengths and charges. The other functionals' energies are single points on those structures, with hybrids only where the slab has a gap. A lower pose or path may exist, and only a few sorts of first reaction were searched. On a layer those were up to three sorts at what is left of the surface, and one attack on the inhibitor.", "known_errors": "Such calculations failed our test of whether they predict a measured selectivity. A kinetic rule, which we fixed beforehand, turned their energies into a call of growth on one surface, on the other, or with no selectivity. It was right for 22 of 50 published cases (44%), where always saying “no selectivity” is right for 25. Of the 25 selective cases it got 6 and had 3 backwards, and it called 9 of the other 25 selective. Where all the functionals agreed it was right for 19 of 38. On 24 further cases it got 11, as does that same guess. This tests the slabs, the energies and that rule together, and says nothing of any one energy's accuracy. The simpler comparisons of rates that are given here weren't tested themselves, and neither they nor the methods' agreement should be read as a forecast of whether or where a film grows. Each surface is one small, ideal patch, which is taken to stay as it is. A rate is that of the most reactive site that was found, however scarce, so a face with few such sites can seem as reactive as one with many. Steps, grain boundaries, dirt, later reactions, the precursor's decomposition in the gas and the growth of nuclei are left out, so a ratio of first steps' rates isn't a film's selectivity. This method's transition states missed our check against measurements: r²SCAN+rVV10 put 18 of 19, mostly of small molecules on silicon and metals, lower against the gas than experiments do, and was off by 0.38 eV on average (76% of their mean size, or 3.7 decades in a rate at 250 °C), and rev-vdW-DF2 by 0.30 eV (59%). A second check judged r²SCAN+rVV10's mean errors by pass marks that we fixed beforehand. Its measurements are mostly of small molecules, and its desorptions mostly of weakly bound ones, near 200 K. The 55 free-energy barriers to desorption from metals were 22% off, mostly too high, which passes, but is no better than guessing one value for all (rev-vdW-DF2 was 30% off, mostly too low, and misses). Without Au and Ag r²SCAN+rVV10's error is 32%, which would miss. The 31 on bare oxides and graphite were 18% off, which passes (rev-vdW-DF2 was 29% off, and misses). The 20 prefactors of desorption were 1.5 decades off, mostly too high, which only just passes, but is no better than guessing one value for all. The 16 free-energy barriers to a first reaction on metals were 26% off, mostly too low, which misses (rev-vdW-DF2 was 26% off, mostly too low, and misses). The 14 free-energy barriers to a layer's decomposition on metals were 51% off, mostly too high, which misses, and is no better than guessing one value for all (rev-vdW-DF2 was 50% off, and misses). The worst was four times too high, in a perfect layer that left its fragments no free site, and 3 more layers gave no value. The 10 chances that a precursor reacts at a collision were 4.2 decades off, too high in 8, which misses, and is no better than guessing one value for all (rev-vdW-DF2 was 4.0 decades off, too high in 8, and misses). About half of those references are our estimates from the dose that saturates a face, whereas the calculation is for its best site. The 12 chances that H₂ or CH₄ reacts at a collision with a metal were 1.6 decades off, too high in 12, which passes (rev-vdW-DF2 was 1.0 decades off, too high in 10, and passes). The 43 full layers' densities were 27% off, which misses. On metals the outcome was right for 42 of 43 molecules that react on heating, and 18 of 27 that leave whole, which misses. Another 5 of its slowest cases hadn't ended. No rate was checked for a precursor of Mo, Ru or Hf, on a native oxide, or for any precursor on a layer. The Si₃N₄ slab isn't in its lowest form. The values here count from the slab as it was prepared, unless they say otherwise.", "definitions": "Energies are electronic ones, in eV, with no zero-point term. A binding energy, a top and a reaction energy count from the surface and the molecule apart, and are negative where they lie lower. A reaction's top is its highest saddle, or what stands in for one, and its products may lie higher still. Its barrier is that top above the whole molecule's bound state, as it's given. No barrier was searched between that state and the gas or a path's start, so the desorption barrier is taken as the binding's size. A reaction's values are those of the site where its path was followed, and its product may lie lower at another. A table of the fastest reaction's rates takes each method's own fastest at each temperature. But on a layer each reaction's way in from the gas was followed too, and gives the top where it's the harder step. A layer's loss counts from the intact layer, with any co-reactant apart. It's that of one of the better-held molecules, so a weaker one may go sooner, and the last ones later. A method that has no value for it is given r²SCAN+rVV10's in the fates. Those and the uptakes are a freshly dosed layer's, before any co-reactant. A star marks what is bound to the surface, and ·H a molecule or ligand that has taken up a hydrogen.", "rates": {"about": "Rates are by transition-state theory, from each named method's energies on r²SCAN+rVV10's structures, with a value for each temperature. The spread is the range of the methods' logarithms. rev-vdW-DF2 and optB88-vdW are close kin, so their agreement shows little. Gases are ideal, with their translation, rigid rotation, symmetry number and spin. Calculated vibrations are r²SCAN+rVV10's harmonic ones, of the whole molecule and of the surface's light atoms that it engages. A small imaginary one counts as real, and any under 50 cm⁻¹ is raised to that. Vibrations from the clean face are r²SCAN+rVV10's harmonic ones for the same sort of state without the inhibitor, so they leave out any entropy that crowding takes. Estimated vibrations come from a rule of ours, which turns a gas's rigid motions into soft vibrations and is fitted to calculated ones, so their prefactors are only typical ones. On 919 calculated states, most of them outside that fit, it misses the free energy's thermal part by 12% on average (about 13-fold in a rate at 280 °C), and by far more with bulky ligands, so it's shifted to match a like calculated state where there is one. Every site is taken to cover 0.2 nm², to match the calculated one, to ignore its neighbours and to trap each molecule that strikes it while it's empty. Desorption follows from that by detailed balance. “At once” marks a constant over kT/h, about 10¹³ s⁻¹, where this theory fails and no spread is given. A reaction's rate is how fast an unreacted site is converted for good, if that were its only reaction. A product can fall back until its by-product leaves, or until a further step uses it up, which is assumed to take a second. Only the time that a site spends unreacted is counted, so a rate can exceed that step's. A reaction with no barrier, whose product lies below the bound molecule, is taken straight from the gas, with no wait as that molecule, so its rate is an upper limit. A layer's group that leaves as a molecule counts as lost only once it's in the gas. An H atom that splits off an arriving molecule on a metal is assumed not to return. The rate includes the wait for a molecule, so it can't exceed the collisions, and methods that all reach that limit may still differ on the barrier. Tunnelling, other conformers and a weakly bound molecule's free gliding are left out, so the spread isn't the whole error. These are single steps on an ideal face, and not rates of growth.", "celsius": [250, 400, 550], "pressures_Pa": {"inhibitor": 100, "co-reactant": 100}}, "surfaces": {"Mo(110)": {"is": "bare Mo(110)", "work_function_eV": {"r²SCAN+rVV10": 4.74}}, "Si₃N₄": {"is": "amorphous Si₃N₄ with 4.3 NH₂ and 4.3 NH per nm²", "note": "This is one patch of 1.2 nm² of one glass, whose sites differ from each other and from other patches'. Its top has tetrahedra that share an edge, which may be unusually reactive.", "slab's_band_edges_from_the_vacuum_eV": {"r²SCAN+rVV10": {"highest_filled": -4.53, "lowest_empty": -0.76}, "HSE06-D3(BJ)": {"highest_filled": -5.15, "lowest_empty": -0.75}}}}, "precursor_on_the_clean_surfaces": {"Mo(110)": {"cell": "1.12 nm², 64 atoms before the gas, 3×3 k-points and 510 eV", "doubts": ["Some of these results are doubtful; see the notes after them."], "whole_molecule": {"held_by": "4 bonds between its Mo and the face's Mo and 8 bonds between its Cl and the face's Mo", "shortest_distances_Å": {"its Mo to the face's Mo": 2.58, "its Cl to the face's Mo": 2.41}, "its_most_stretched_bond": "Mo–Cl, by 16%", "bader_charge_of_the_bound_molecule_e": -1.8, "binding_energy_eV": {"r²SCAN+rVV10": -6.78, "rev-vdW-DF2": -6.31, "optB88-vdW": -6.23, "spread": "0.55 eV (8%)"}, "vibrations": "calculated", "desorption": {"log10_prefactor_per_second_at_400_C": 17.4, "log10_rate_constant_per_second": {"r²SCAN+rVV10": [-46.6, -32.3, -23.3], "rev-vdW-DF2": [-42.0, -28.8, -20.4], "optB88-vdW": [-41.3, -28.2, -19.9], "spread": [5.3, 4.1, 3.4]}}}, "fastest_reaction_by_r²SCAN+rVV10_at_400_C": {"equation": "MoCl₅ → MoCl₄* + Cl*", "doubts": ["Some of these results are doubtful; see the notes after them."], "sort": "scission of its Mo–Cl bond", "bader_charge_of_the_gas's_atoms_at_its_end_e": -2.19, "reaction_energy_eV": {"r²SCAN+rVV10": -7.56, "rev-vdW-DF2": -6.98, "optB88-vdW": -6.85, "spread": "0.71 eV (9%)"}, "vibrations": "calculated", "notes_on_the_results": {"doubts": ["No barrier was found on the path to its product, so its rate is an upper limit."]}}, "notes_on_the_results": {"doubts": ["The search for poses also met a reacted state (MoCl₅ → MoCl₃* + Cl* + Cl*) at about -7.7 eV in r²SCAN+rVV10, below the bound molecule and every product on the surface that is given. No path to it is given, so the molecule may be held more firmly than these values and rates suggest."]}}, "Si₃N₄": {"cell": "1.16 nm², 105 atoms before the gas, 1×1 k-points and 510 eV", "doubts": ["Some of these results are doubtful; see the notes after them."], "whole_molecule": {"held_by": "1 bond between its Mo and the face's N and 2 hydrogen bonds between its Cl and the face's H", "shortest_distances_Å": {"its Mo to the face's N": 1.88, "its Cl to the face's H": 2.08}, "its_most_stretched_bond": "Mo–Cl, by 10%", "bader_charge_of_the_bound_molecule_e": -0.68, "binding_energy_eV": {"r²SCAN+rVV10": -2.49, "rev-vdW-DF2": -2.27, "optB88-vdW": -2.47, "HSE06-D3(BJ)": -2.83, "spread": "0.56 eV (22%)"}, "vibrations": "calculated", "desorption": {"log10_prefactor_per_second_at_400_C": 18.3, "log10_rate_constant_per_second": {"r²SCAN+rVV10": [-4.3, 0.8, 3.9], "rev-vdW-DF2": [-2.2, 2.4, 5.2], "optB88-vdW": [-4.1, 0.9, 4.1], "HSE06-D3(BJ)": [-7.5, -1.8, 1.9], "spread": [5.3, 4.2, 3.3]}}}, "fastest_reaction_by_r²SCAN+rVV10_at_400_C": {"equation": "N–H* + MoCl₅ → N–MoCl₄* + HCl", "sort": "exchange of its Cl with the face's N–H", "lengths_at_its_top_Å": {"N–H, parting": 3.25, "Mo–Cl, parting": 3.53, "Mo–N, forming": 1.92}, "vibrations": "calculated", "log10_prefactor_per_second_at_400_C": 12.4, "notes_on_the_results": {"doubts": ["At its path's end the HCl has given its proton to another atom, so its desorption energy includes its forming again."]}}, "other_reactions": [{"equation": "MoCl₅ → MoCl₅*, with new covalent bonds", "r²SCAN+rVV10": {"reaction_energy_eV": -1.59}, "notes_on_the_results": {"doubts": ["At 400 °C its product mostly falls back."]}}], "notes_on_the_results": {"doubts": ["One of the face's protons moved to, or well towards, another atom under the bound molecule. The binding includes that, and no barrier to it was searched for."]}}}, "inhibitor_on_the_clean_surfaces": {"Mo(110)": {"cell": "1.12 nm², 64 atoms before the gas, 3×3 k-points and 510 eV", "doubts": ["Some of these results are doubtful; see the notes after them."], "whole_molecule": {"held_by": "1 bond between its N and the face's Mo", "shortest_distances_Å": {"its N to the face's Mo": 2.43}, "its_most_stretched_bond": "Si–N, by 5%", "bader_charge_of_the_bound_molecule_e": -0.17, "binding_energy_eV": {"r²SCAN+rVV10": -1.66, "optB88-vdW": -1.51}, "vibrations": "calculated", "desorption": {"log10_prefactor_per_second_at_400_C": 19.7, "log10_rate_constant_per_second": {"r²SCAN+rVV10": [4.2, 7.7, 9.9], "rev-vdW-DF2": [6.7, 9.7, 11.5], "optB88-vdW": [5.7, 8.9, 10.8], "spread": [2.5, 2.0]}}}, "fastest_reaction_by_r²SCAN+rVV10_at_400_C": {"equation": "SiMe₂(nBu)(NMe₂) → C₈H₂₀NSi* + H*, by C–H scission", "doubts": ["Some of these results are doubtful; see the notes after them."], "sort": "scission of one of its C–H bonds", "bader_charge_of_the_gas's_atoms_at_its_end_e": -1.16, "barrier_eV": {"r²SCAN+rVV10": 0.44, "optB88-vdW": 0.5}, "top_eV": {"r²SCAN+rVV10": -1.22, "rev-vdW-DF2": -0.98, "optB88-vdW": -1.0, "spread": "0.24 eV (20%)"}, "reaction_energy_eV": {"r²SCAN+rVV10": -2.62, "rev-vdW-DF2": -2.28, "optB88-vdW": -2.29, "spread": "0.34 eV (13%)"}, "vibrations": "calculated", "log10_prefactor_per_second_at_400_C": 12.6, "notes_on_the_results": {"doubts": ["By r²SCAN+rVV10 at 400 °C its H could return within a second, so its rate holds only if that H is carried off.", "On its path the molecule comes near its periodic image, so the values include that contact.", "Its reaction energy is that of a lower form of the product, to which no way was calculated."]}}, "log10_rate_of_the_fastest_reaction_per_site_per_second": {"r²SCAN+rVV10": [5.3, 5.2, 5.1], "rev-vdW-DF2": [5.3, 5.1, 4.3], "optB88-vdW": [5.3, 5.1, 4.5], "spread": [0.0, 0.1, 0.8]}, "other_reactions": [{"equation": "SiMe₂(nBu)(NMe₂) → SiMe₂(nBu)* + NMe₂*", "doubts": ["Some of these results are doubtful; see the notes after them."], "r²SCAN+rVV10": {"top_eV": -1.16, "reaction_energy_eV": -2.38}, "notes_on_the_results": {"doubts": ["At 400 °C its product mostly falls back.", "On its path the molecule comes near its periodic image, so the values include that contact.", "Its reaction energy is that of a lower form of the product, to which no way was calculated."]}}], "notes_on_the_results": {"doubts": ["The bound molecule comes within 2.4 Å of its periodic image, so its energy includes that contact."]}}, "Si₃N₄": {"cell": "2.33 nm², 210 atoms before the gas, 1×1 k-points and 510 eV", "whole_molecule": {"held_by": "1 hydrogen bond between its N and the face's H", "shortest_distances_Å": {"its N to the face's H": 2.16}, "bader_charge_of_the_bound_molecule_e": 0.0, "binding_energy_eV": {"r²SCAN+rVV10": -0.87, "rev-vdW-DF2": -0.75, "optB88-vdW": -1.04, "HSE06-D3(BJ)": -0.92, "ωB97M-V": -0.97, "spread": "0.29 eV (33%)"}, "vibrations": "calculated", "desorption": {"log10_rate_constant_per_second": {"r²SCAN+rVV10": [12.0, "at once", "at once"], "rev-vdW-DF2": ["at once", "at once", "at once"], "optB88-vdW": [10.2, 12.2, "at once"], "HSE06-D3(BJ)": [11.4, 13.1, "at once"], "ωB97M-V": [11.0, 12.8, "at once"]}}}, "fastest_reaction_by_r²SCAN+rVV10_at_400_C": {"equation": "N–H* + SiMe₂(nBu)(NMe₂) → N–SiMe₂(nBu)* + HNMe₂", "sort": "exchange of its NMe₂ with the face's N–H", "lengths_at_its_top_Å": {"N–H, parting": 1.76, "H–N, forming": 1.05, "Si–N, forming": 2.42}, "barrier_eV": {"r²SCAN+rVV10": 1.38, "rev-vdW-DF2": 1.29, "optB88-vdW": 1.33, "HSE06-D3(BJ)": 1.34, "ωB97M-V": 1.42, "spread": "0.13 eV (9%)"}, "top_eV": {"r²SCAN+rVV10": 0.52, "rev-vdW-DF2": 0.54, "optB88-vdW": 0.29, "ωB97M-V": 0.45}, "reaction_energy_with_the_by_product_in_the_gas_eV": {"r²SCAN+rVV10": -0.59, "rev-vdW-DF2": -0.54, "optB88-vdW": -0.73, "HSE06-D3(BJ)": -0.76, "ωB97M-V": -0.67, "spread": "0.22 eV (37%)"}, "desorption_barrier_of_the_by_product_eV": {"r²SCAN+rVV10": 0.45, "rev-vdW-DF2": 0.4, "optB88-vdW": 0.52, "HSE06-D3(BJ)": 0.48, "ωB97M-V": 0.46, "spread": "0.12 eV (27%)"}, "vibrations": "calculated", "log10_prefactor_per_second_at_400_C": 11.3}, "log10_rate_of_the_fastest_reaction_per_site_per_second": {"r²SCAN+rVV10": [-8.8, -7.4, -6.5], "rev-vdW-DF2": [-9.0, -7.6, -6.7], "optB88-vdW": [-6.6, -5.7, -5.1], "HSE06-D3(BJ)": [-7.8, -6.7, -5.9], "ωB97M-V": [-8.2, -7.0, -6.2], "spread": [2.4, 1.9]}}}, "inhibitor_layers": {"Mo(110)": {"form": "a layer of SiC₈H₂₀N from SiMe₂(nBu)(NMe₂), held by C–Mo and N–Mo bonds (SiMe₂(nBu)(NMe₂) → SiC₈H₂₀N* + ½ H₂)", "doubts": ["Some of these results are doubtful; see the notes after them."], "molecules_in_the_cell": 3, "molecules_per_nm2": 2.0, "height_Å": 6.8, "bonds_to_the_face": {"C–Mo": {"for_each_molecule": 2.3, "mean_Å": 2.37}, "N–Mo": {"for_each_molecule": 1.0, "mean_Å": 2.41}}, "share_of_the_face_hidden_from_above": 0.95, "widest_opening_from_above_Å": 1.3, "widest_opening_with_one_missing_Å": 3.0, "energy_of_adding_the_first_eV": {"r²SCAN+rVV10": -1.95, "rev-vdW-DF2": -1.73, "optB88-vdW": -1.74, "spread": "0.22 eV (11%)"}, "loss_by_heat": {"equation": "C₈H₂₀NSi* → CH₂* + C₇H₁₈NSi*", "doubts": ["Only the scission of one of each molecule's Si–C bonds was searched. Its other bonds may part far sooner.", "Some of these results are doubtful; see the notes after them."], "top_eV": {"r²SCAN+rVV10": 0.26, "rev-vdW-DF2": 0.26, "optB88-vdW": 0.36, "spread": "0.10 eV (38%)"}, "reaction_energy_eV": {"r²SCAN+rVV10": -0.3, "rev-vdW-DF2": -0.22, "optB88-vdW": -0.12, "spread": "0.18 eV (60%)"}, "vibrations": "estimated", "log10_rate_of_crossing_its_top_per_molecule_per_second": {"r²SCAN+rVV10": [10.5, 11.2, 11.6], "rev-vdW-DF2": [10.5, 11.2, 11.6], "optB88-vdW": [9.5, 10.4, 11.0], "spread": [1.0, 0.8, 0.6]}, "notes_on_the_results": {"doubts": ["By r²SCAN+rVV10 at 400 °C its product mostly falls back, so its rate of crossing is an upper limit on its decomposing by this path.", "Its top has no imaginary vibration among the atoms that were moved, so it's very flat, or needs more of the face to move.", "In C₈H₂₀NSi* → CH₂* + C₇H₁₈NSi* nothing was followed to the gas. Its products lie where the path ended, which may be far above their lowest places. So the molecule may decompose nearly as fast as it crosses that top."]}}, "notes_on_the_results": {"doubts": ["The program warned of the cell with 4 molecules (density in vacuum)."]}}, "Si₃N₄": {"no_layer": "No layer was built, since by r²SCAN+rVV10 the whole molecule leaves within a second even at 100 °C, and no reaction that was found would leave a lasting product within an hour at 1 kPa and up to 400 °C."}}, "precursor_on_a_full_layer": {"Mo(110)": {"note": "These take the layer as given, though r²SCAN+rVV10 doesn't show it to stay at 250 or 400 or 550 °C.", "cell": "1.54 nm², with 178 atoms in the slab and its layer, 2×2 k-points and a cutoff of 510 eV", "doubts": ["Some of these results are doubtful; see the notes after them."], "not_searched": ["No further reaction was searched, since in the learned potential the precursor reacts freely with the face itself."], "whole_molecule": {"held_by": "the charge that it has traded with the surface, with no bond or hydrogen bond, going by distances", "shortest_distances_Å": {"its Cl to an inhibitor's H": 2.48}, "height_of_its_Mo_above_the_undisturbed_layer's_highest_heavy_atom_Å": -0.4, "bader_charge_of_the_bound_molecule_e": -0.9, "binding_energy_eV": {"r²SCAN+rVV10": -2.58, "rev-vdW-DF2": -2.06, "optB88-vdW": -2.3, "spread": "0.52 eV (20%)"}, "vibrations": "estimated", "desorption": {"log10_prefactor_per_second_at_400_C": 16.8, "log10_rate_constant_per_second": {"r²SCAN+rVV10": [-6.6, 1.9], "rev-vdW-DF2": [2.5, 5.1], "optB88-vdW": [-3.9, 0.7, 3.6]}}}, "fastest_reaction_by_r²SCAN+rVV10_at_400_C": {"equation": "MoCl₅ → MoCl₄* + Cl*, where the product has changes beyond this equation (1 more Cl parted from the Mo)", "doubts": ["Some of these results are doubtful; see the notes after them."], "sort": "scission of its Mo–Cl bond", "reaction_energy_eV": {"r²SCAN+rVV10": -6.5, "rev-vdW-DF2": -5.98, "optB88-vdW": -5.97, "spread": "0.53 eV (8%)"}, "vibrations": "from the clean face and estimated", "notes_on_the_results": {"doubts": ["No barrier was found on the path to its product, so its rate is an upper limit.", "That nothing hinders its way from the gas is the learned potential's finding alone.", "The search moved inhibitors by up to 4.8 Å across the face, and the energies include that. No barrier to those moves was calculated, so the layer may block more than this shows.", "Other bonds changed too, or an inhibitor was pushed up, and the energies include that."]}}, "log10_rate_of_the_fastest_reaction_per_site_per_second": {"r²SCAN+rVV10": [4.1, 4.1, 4.0], "rev-vdW-DF2": [4.1, 4.1, 4.0], "optB88-vdW": [4.1, 4.1, 4.0], "spread": [0.0, 0.0, 0.0]}, "notes_on_the_results": {"doubts": ["The bound precursor is partly or wholly an ion, with no bond to the face or the layer. Such ions repel, so this binding holds only for about one to a cell, and doesn't show that they would fill the sites. No hybrid checked that transfer of charge, which semilocal functionals tend to overstate."]}}}, "precursor_on_a_layer_with_one_molecule_missing": {"Mo(110)": {"note": "These take the layer as given, though r²SCAN+rVV10 doesn't show it to stay at 250 or 400 or 550 °C.", "cell": "1.54 nm², with 148 atoms in the slab and its layer, 2×2 k-points and a cutoff of 510 eV", "not_searched": ["No further reaction was searched, since in the learned potential the precursor reacts freely with the face itself."], "whole_molecule": {"held_by": "bonding of its Mo to the face's Mo and bonding of its Cl to the face's Mo", "shortest_distances_Å": {"its Mo to the face's Mo": 2.53}, "height_of_its_Mo_above_the_undisturbed_layer's_highest_heavy_atom_Å": -2.6, "bader_charge_of_the_bound_molecule_e": -2.17, "binding_energy_eV": {"r²SCAN+rVV10": -6.77, "rev-vdW-DF2": -6.25, "optB88-vdW": -6.22, "spread": "0.55 eV (8%)"}, "vibrations": "estimated", "desorption": {"log10_prefactor_per_second_at_400_C": 18.1, "log10_rate_constant_per_second": {"r²SCAN+rVV10": [-45.9, -31.6, -22.6], "rev-vdW-DF2": [-40.8, -27.7, -19.4], "optB88-vdW": [-40.6, -27.5, -19.2], "spread": [5.3, 4.1, 3.4]}}}, "fastest_reaction_by_r²SCAN+rVV10_at_400_C": {"equation": "MoCl₅ → its products* (Mo–Cl parted)", "doubts": ["Some of these results are doubtful; see the notes after them."], "sort": "the reaction of a pose as DFT relaxed it", "reaction_energy_eV": {"r²SCAN+rVV10": -7.52, "rev-vdW-DF2": -6.97, "optB88-vdW": -6.93, "spread": "0.59 eV (8%)"}, "vibrations": "estimated", "notes_on_the_results": {"doubts": ["No barrier was found on the path to its product, so its rate is an upper limit.", "That nothing hinders its way from the gas is the learned potential's finding alone."]}}, "log10_rate_of_the_fastest_reaction_per_site_per_second": {"r²SCAN+rVV10": [4.1, 4.1, 4.0], "rev-vdW-DF2": [4.1, 4.1, 4.0], "optB88-vdW": [4.1, 4.1, 4.0], "spread": [0.0, 0.0, 0.0]}, "other_reactions": [{"doubts": ["Some of these results are doubtful; see the notes after them."], "r²SCAN+rVV10": {"top_eV": -6.63, "reaction_energy_eV": -7.72}, "notes_on_the_results": {"doubts": ["Its top is a constrained structure, and no saddle.", "Its top is a structure with its reacting bonds held near the proposed lengths, since DFT's own scan from there met no smooth crest (a tenth of such scans rose by over 0.2 eV and then fell).", "Other bonds changed too, or an inhibitor was pushed up, and the energies include that."]}}]}}, "comparison": {"about": "These are calculated steps on ideal slabs, and no forecast of whether or where a film grows, even where the methods agree. A rule that we built on such steps called 22 of 50 published cases of selective deposition rightly (44%), where always saying “no selectivity” gets 25. What follows comes from the same states as the rates above. The precursor's uptake is how often an empty site gains it for at least a second. Where the bound molecule stays that long, every collision is assumed to count, less any that a calculated saddle before that state turns back. Otherwise it's the collisions times the chance of its likeliest reaction that leaves its central atom there. It has a range where a product can fall back or carry that atom off, or where the whole molecule, if it ignored its neighbours, would fill most sites but leaves within a second, as the further step that uses that state up takes a second or no time. Where r²SCAN+rVV10 has a by-product leave within that second, its calculated exit is the further step, and gives no range. By our own criterion the inhibitor stays where a lone molecule takes the layer's form within 100 s at 100 Pa, and then can't return to the gas within a second. A form that loses an H to a metal, or an acidic one to a bare metallic nitride's N or a metal's adsorbed O (whose hop to the metal is assumed), stays instead unless it's over 0.2 eV uphill in free energy, with that H adsorbed or gone as H₂ at 0.1 Pa, and always where we lack the H's energy. The layer is then taken to be complete, unless heat removes one of its molecules, or takes one over the top of a scission on a metal (other than a β hydrogen's), within a second, which may only thin it, and the precursor then has no rate. Nor has it where a form that wouldn't last crosses such a top, or loses one of two fragments other than H, sooner than it returns to the gas. Otherwise, where no form stays the surface is taken to be clean, though a few molecules may still break there, and where only another form does, whose layer wasn't calculated, the precursor has no rate. A layer is full by our own cut-off on what a further molecule gains, and a missing molecule's site is as it was before the inhibitor came. Further bonds, cross-links and reactions of a molecule's leftover ligands are left out, and only a few sorts of loss were searched. A form that has given off a by-product is assumed not to return, though on a hydroxylated oxide it might, by taking a neighbouring OH's proton.", "the_inhibitor's_fate": {"Mo(110)": {"note": "These leave out a possible way of decomposing, which wasn't searched.", "r²SCAN+rVV10": ["thins or decomposes", "thins or decomposes", "thins or decomposes"], "rev-vdW-DF2": ["thins or decomposes", "thins or decomposes", "thins or decomposes"], "optB88-vdW": ["thins or decomposes", "thins or decomposes", "thins or decomposes"]}, "Si₃N₄": {"r²SCAN+rVV10": ["reacts too slowly to stay", "reacts too slowly to stay", "reacts too slowly to stay"], "rev-vdW-DF2": ["reacts too slowly to stay", "reacts too slowly to stay", "reacts too slowly to stay"], "optB88-vdW": ["reacts too slowly to stay", "reacts too slowly to stay", "reacts too slowly to stay"], "HSE06-D3(BJ)": ["reacts too slowly to stay", "reacts too slowly to stay", "reacts too slowly to stay"], "ωB97M-V": ["reacts too slowly to stay", "reacts too slowly to stay", "reacts too slowly to stay"]}}, "log10_of_the_precursor's_uptake_on_Mo(110)_over_that_on_Si₃N₄": {"without the inhibitor": {"r²SCAN+rVV10": [0.0, 0.1, 0.5], "rev-vdW-DF2": [0.0, 0.5, "0.4 to 1.4"], "optB88-vdW": [0.0, 0.0]}}, "at_400_C": {"the inhibitor": "By r²SCAN+rVV10, on Mo(110) the inhibitor thins or decomposes, and on Si₃N₄ it reacts too slowly to stay. On Mo(110) the layer's form lasts only if the H that it loses is carried off. On Mo(110) heat breaks up a better-held molecule of the layer in very roughly 10^-11 s (C₈H₂₀NSi* → CH₂* + C₇H₁₈NSi*, -0.3 eV), though its fragments may rejoin. What that leaves can differ from the calculated gap.", "without the inhibitor": "By r²SCAN+rVV10, on Mo(110) the precursor binds by 6.8 eV and stays, and is assumed to be taken up at every collision, which is an upper limit, as any barrier on its way in is left out. On Si₃N₄ the precursor is taken up by reacting (N–H* + MoCl₅ → N–MoCl₄* + HCl), at about 10^4 s⁻¹. On Si₃N₄ that uptake is an empty site's, but most sites hold the whole molecule, and so react at about 10^2 s⁻¹. Its calculated uptake is within tenfold on the two by all 3 methods. It's over 1 s⁻¹ on both by all 3 methods."}}, "run_times": {"about": "Measured hours of all the calculations that this pair draws on, most of which other records share. A card is a GPU.", "programs": ["dft", "dft", "PET-MAD-S 1.6.0", "dft-python", "simple-dftd3 1.7"], "r²SCAN+rVV10": {"core_hours": 2055.68}, "rev-vdW-DF2": {"core_hours": 168.5}, "optB88-vdW": {"core_hours": 142.93}, "HSE06-D3(BJ)": {"core_hours": 13.08, "card_hours": 0.07}, "ωB97M-V": {"core_hours": 79.43, "card_hours": 0.01}, "searches, and other runs": {"core_hours": 385.16, "card_hours": 0.15}}}